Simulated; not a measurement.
{"formula": "Ru2HfAl", "space_group": "Fm-3m", "property": "relaxed structure and formation energy", "method": {"name": "r²SCAN", "program": "dft", "known_error": "On alloys and other crystals with few anions or none in our tests, it missed measured formation enthalpies by 0.05 eV per atom and volumes by 1.5% on average. Its competing phases and elements may have used any of our builds. Put on one zero, their energies agreed within 0.13 meV per atom in nine of ten, but about one magnetic run in fifty ended in another state."}, "notes": ["A learned potential took the relaxation's first steps, and DFT finished it. No distortion of lower symmetry was looked for, except any that an order of spins or orbitals brings, so the crystal may be unstable against one.", "The values with spin–orbit coupling rest on a further run, with no atom moved. All the others leave it out.", "The hull is built from a list of measured and predicted phases of these elements, in the same method. Most of those were relaxed by a learned potential and then loosely by DFT, which in a few left the potential's cell as it was.", "In our tests the cohesive energies of 22 transition metals missed by 0.4 eV per atom on average, and a compound carries its elements' errors in proportion.", "The states at the Fermi level are averaged over about 0.1 eV.", "The formation energy is relative to hcp Ru, hcp Hf and fcc Al.", "Our list of phases has no other structure of this formula, so none was compared.", "The relaxed crystal is itself among the listed phases, one from the Materials Project."], "values": {"formation_energy_eV_per_atom": -0.792, "energy_above_hull_meV_per_atom": 13, "cohesive_energy_eV_per_atom": 6.43, "band_gap_eV": 0.0, "states_at_fermi_level_per_eV_per_atom": 0.88, "unenhanced_sommerfeld_coefficient_mJ_per_K2_per_mol_of_atoms": 2.07, "density_g_per_cm3": 11.2, "volume_Å3_per_atom": 15.11, "magnetic_order": "none", "formation_energy_with_spin_orbit_eV_per_atom": -0.796, "band_gap_with_spin_orbit_eV": 0.0, "states_at_fermi_level_with_spin_orbit_per_eV_per_atom": 0.89, "dimensions_of_bonding": 3, "is_polar": false, "nearest_neighbours_Å": {"Ru–Al": 2.7, "Ru–Hf": 2.7}, "neighbours": {"Ru": "4 Hf at 2.70 Å, 4 Al at 2.70 Å and 6 Ru at 3.11 Å", "Hf": "8 Ru at 2.70 Å and 6 Al at 3.11 Å", "Al": "8 Ru at 2.70 Å and 6 Hf at 3.11 Å"}, "lowest_mixture_of_other_formulas": [{"formula": "Hf3Ru4Al", "space_group": "R-3m", "share_of_atoms": 0.571, "formation_energy_eV_per_atom": -0.85, "structure_is_by_analogy": true}, {"formula": "HfRu6Al5", "space_group": "Immm", "share_of_atoms": 0.429, "formation_energy_eV_per_atom": -0.744, "structure_is_from": "Alexandria"}], "energy_above_that_mixture_meV_per_atom": 13}, "structure": {"cell": {"a": 6.23}, "sites": [["Ru", "8c", 0.25, 0.25, 0.25], ["Hf", "4a", 0, 0, 0], ["Al", "4b", 0.5, 0.5, 0.5]], "relaxed_in": "r²SCAN", "before_relaxation": {"source": "a calculated one from the Materials Project", "space_group": "Fm-3m", "cell": {"a": 6.225}, "sites": [["Ru", "8c", 0.25, 0.25, 0.25], ["Hf", "4a", 0, 0, 0], ["Al", "4b", 0.5, 0.5, 0.5]]}}, "notes_on_the_results": {"notes": ["No lower state came from starting with parallel or opposed spins. The first, coarse run had moments, which died in the relaxation."]}, "run_times": {"relaxation_and_ground_state": ["The learned potential PET-MAD, first guess at the structure, which DFT may not use (4 atoms): 10 s on 4 vCPUs (AMD EPYC).", "r²SCAN single point, 15 runs: from 5 s (4 atoms, 8×8×8 k-mesh, light settings) to 14 s (8 atoms, 256 k-points, spin-polarised, light settings) on 4 vCPUs (AMD EPYC), summing to 2.2 min.", "r²SCAN relaxation, 3 runs (4 atoms, 4 steps): from 10 s (9×9×9 k-mesh, spin-polarised) to 12 s (15×15×15 k-mesh) on 4 vCPUs (AMD EPYC), summing to 33 s.", "r²SCAN single point with band energies (4 atoms, 9×9×9 k-mesh, bands at 132 k-points): 8 s on 4 vCPUs (AMD EPYC).", "r²SCAN single point with density of states (4 atoms, 13×13×13 k-mesh): 10 s on 4 vCPUs (AMD EPYC).", "r²SCAN+SOC single point with density of states (4 atoms, 13×13×13 k-mesh): 11 s on 16 vCPUs (AMD EPYC).", "Together these used 16 vCPU-minutes."]}}